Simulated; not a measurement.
{"formula": "LiScP2O7", "space_group": "P2_1", "property": "electronic permittivity and Born charges", "method": {"name": "HSE06 perturbation theory, with the ions held, on the structure from r²SCAN", "program": "dft", "known_error": "In our tests of HSE06 on 19 crystals without moments, the electronic permittivity was typically 2% from the measured one, and at worst 35% too low."}, "notes": ["The indices and the reflectance, at normal incidence, hold well below the gap and above the vibrations, and the polarisability is by Clausius and Mossotti's relation. A single permittivity is a mean over directions, and the single index and the reflectance follow from the mean electronic permittivity. The principal indices are listed lowest first, and the birefringence is their spread.", "Tensors have x along a and y in the plane of a and b, and a Born tensor is that of the atom at its site's listed position, with a row for each direction of the field. An element's sites are numbered in the structure's order.", "The structure's stability wasn't tested in HSE06.", "The remaining notes are on the crystal's structure and ground state.", "The gap in r²SCAN is typically 20 to 30% too narrow, by our tests."], "structure": {"cell": {"a": 4.942, "b": 8.392, "c": 7.066, "beta": 109.56}, "sites": [["Li", "2a", 0.1831, 0, 0.1604], ["Sc", "2a", 0.2142, 0.3543, 0.2321], ["P", "2a", 0.2086, 0.0684, 0.5782], ["P", "2a", 0.4044, 0.676, 0.0325], ["O", "2a", 0.0523, 0.5301, 0.3657], ["O", "2a", 0.1377, 0.1522, 0.3765], ["O", "2a", 0.2025, 0.8185, 0.992], ["O", "2a", 0.2419, 0.5192, 0.0145], ["O", "2a", 0.3988, 0.1974, 0.7364], ["O", "2a", 0.3914, 0.9221, 0.5838], ["O", "2a", 0.3966, 0.1762, 0.0912]], "relaxed_in": "r²SCAN", "starting_structure": "a measured one from the Crystallography Open Database"}, "values": {"electronic_permittivity": 2.57, "refractive_index": 1.6, "principal_refractive_indices": [1.586, 1.602, 1.617], "birefringence": 0.031, "reflectance_below_the_gap": 0.053, "electronic_polarisability_Å3_per_formula_unit": 11.3, "electronic_permittivity_tensor": [[2.61, 0, -0.02], [0, 2.57, 0], [-0.02, 0, 2.52]], "born_charges_e": [{"site": "Li", "mean": 1.11, "tensor": [[1.04, 0.03, 0.01], [-0.06, 1.13, 0.12], [-0.02, 0.12, 1.15]]}, {"site": "Sc", "mean": 3.87, "tensor": [[4.1, -0.35, -0.1], [0.53, 4.07, 0.2], [-0.17, -0.13, 3.45]]}, {"site": "P1", "mean": 3.8, "tensor": [[3.91, -0.1, -0.17], [0.32, 3.5, -0.69], [0.08, -0.24, 3.98]]}, {"site": "P2", "mean": 3.66, "tensor": [[3.82, -0.04, 0.05], [0.24, 3.58, -0.69], [-0.08, -0.6, 3.59]]}, {"site": "O1", "mean": -1.79, "tensor": [[-2.57, 0.82, 0.65], [0.72, -1.52, -0.46], [0.43, -0.33, -1.28]]}, {"site": "O2", "mean": -1.88, "tensor": [[-1.17, -0.19, 0.27], [-0.33, -2.0, 0.99], [0.33, 1.05, -2.48]]}, {"site": "O3", "mean": -1.76, "tensor": [[-1.93, 0.6, -0.48], [0.69, -1.91, 0.34], [-0.51, 0.37, -1.43]]}, {"site": "O4", "mean": -1.75, "tensor": [[-1.59, -0.65, 0.1], [-0.7, -2.27, 0.46], [0.09, 0.49, -1.4]]}, {"site": "O5", "mean": -1.72, "tensor": [[-1.22, -0.2, -0.6], [-0.24, -1.33, -0.56], [-0.61, -0.53, -2.63]]}, {"site": "O6", "mean": -1.75, "tensor": [[-2.12, 0.76, -0.46], [0.77, -1.74, 0.4], [-0.41, 0.26, -1.4]]}, {"site": "O7", "mean": -1.78, "tensor": [[-2.26, 0.28, 0.75], [0.39, -1.52, -0.42], [0.86, -0.36, -1.55]]}]}, "ground_state": {"method": "r²SCAN", "program": "dft", "energy_above_hull_meV_per_atom": 0, "magnetic_order": "none"}, "run_times": {"this_property": ["HSE06 single point (22 atoms, 12 k-points): 17 s on 16 vCPUs (AMD EPYC).", "HSE06 DFPT permittivity and Born charges with their ground state (22 atoms, 12 k-points, further k-points of its own for the field's response): 54 s on 16 vCPUs (AMD EPYC).", "Together these used 19 vCPU-minutes."]}}